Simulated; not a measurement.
{"formula": "TiMoSn", "space_group": "I4/mmm", "property": "magnetic moments under pressure", "method": {"name": "r²SCAN, from cells of slightly less and more volume with the shape and atoms relaxed, at 0 K", "program": "dft", "known_error": "In our tests of r²SCAN on three strongly magnetic metals, the net moment's fall with pressure was within 12% of the measured one in two of them, but three times too small in YFe₂, and in 29 crystals whose d ln m/d ln V was 1 or more, another meta-GGA found no magnetic order in half, and typically differed by a factor of two in the rest."}, "notes": ["The values leave out spin–orbit coupling."], "caution": "The crystal's structure or ground state is in some doubt; see the notes after the results.", "structure": {"cell": {"a": 3.241, "c": 21.764}, "sites": [["Ti", "4e", 0, 0, 0.1459], ["Mo", "4e", 0, 0, 0.2842], ["Sn", "4e", 0, 0, 0.4335]], "relaxed_in": "r²SCAN", "starting_structure": "a calculated one from the Alexandria database"}, "values": {"log_moment_slope_with_log_volume": 4.96, "hydrostatic_bulk_modulus_GPa": 126}, "ground_state": {"method": "r²SCAN", "program": "dft", "energy_above_hull_meV_per_atom": 97, "magnetic_order": "antiferromagnetic", "kind_of_order_is_decided_in_this_method": false}, "notes_on_the_results": {"notes": ["With 2% less and more volume (steps of 0.02 in ln V), and the shape and atoms relaxed, in the same magnetic order, the pressure changes by +2.65 and −2.41 GPa, which is a bulk modulus of 126 GPa. Each 1% of volume changes a by 0.36% and c by 0.29%.", "The integral of the spin density's size, which is 0.11 μB per atom, changes by −10.28% when squeezed and by +9.55% when stretched, so d ln m/d ln V is 4.96.", "The remaining notes are on the crystal's structure and ground state.", "The magnetic order is undecided, since the lowest states are too close to rank with confidence. DFT often gives a metal weak moments that the real one lacks, so this one's may not be real."]}, "run_times": {"this_property": ["r²SCAN relaxation in a fixed cell, 7 runs (12 atoms, 484 k-points, spin-polarised): from 37 s (3 steps) to 83 s (4 steps) on 16 vCPUs (Intel Xeon), summing to 7.1 min."]}}